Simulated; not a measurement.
{"formula": "C13H14CdCl2N2", "space_group": "P2/c", "property": "effective masses", "method": {"name": "r²SCAN+rVV10 without spin–orbit coupling or phonons, as the bare bands' conductivity masses, averaged over each edge's carriers at 300 K", "program": "The DFT code and BoltzTraP2 26.3.1", "known_error": "In our tests against HSE06 with spin–orbit coupling, r²SCAN's mean masses were 8% off for the electrons of 12 semiconductors and 13% off for the holes of nine, which were mostly too light."}, "notes": ["The layers lie in the ab plane.", "A carrier's mass is the harmonic mean over directions.", "The distance to the next band is the least at one k-point, among the states within 0.1 eV of the edge.", "Values are capped at 50 mₑ. A heavier mass is only rough, and the interpolation's noise can make it far too light.", "Coordinates of k are in the reciprocal axes of the conventional cell.", "The remaining notes are on the crystal's structure and ground state.", "The gap in r²SCAN+rVV10 is typically 20 to 30% too narrow, by our tests."], "structure": {"cell": {"a": 13.429, "b": 4.2, "c": 12.001, "beta": 109.1}, "sites": [["N", "4g", 0.1489, 0.2122, 0.203], ["H", "4g", 0.1197, 0.2946, 0.1184], ["H", "4g", 0.1728, 0.4044, 0.2571], ["H", "4g", 0.1901, 0.0957, 0.5308], ["H", "4g", 0.2928, 0.0291, 0.4051], ["H", "4g", 0.339, 0.4617, 0.5509], ["H", "4g", 0.4444, 0.3245, 0.9249], ["H", "4g", 0.4833, 0.2295, 0.173], ["Cd", "2e", 0, 0.0804, 0.25], ["C", "2f", 0.5, 0.3848, 0.25], ["C", "4g", 0.2336, 0.0034, 0.7159], ["C", "4g", 0.2464, 0.1458, 0.6169], ["C", "4g", 0.3038, 0.0756, 0.8273], ["C", "4g", 0.331, 0.3488, 0.6289], ["C", "4g", 0.3886, 0.2763, 0.8379], ["C", "4g", 0.4045, 0.4131, 0.739], ["Cl", "4g", 0.0746, 0.3736, 0.9]], "relaxed_in": "r²SCAN+rVV10", "starting_structure": "a measured one from the Crystallography Open Database"}, "values": {"electron_mass_mₑ": 1.4, "electron_masses_by_direction_mₑ": {"along b": 0.81, "at 12° from c": 1.6, "at 12° from the normal to the bc plane": 3.5}, "electron_mass_within_layers_mₑ": 1.2, "electron_density_of_states_mass_mₑ": 2.3, "effective_density_of_conduction_states_at_300_K_per_cm3": 8.7e+19, "conduction_bottom_at": "Γ", "distance_to_the_next_conduction_band_eV": 0.0, "hole_mass_mₑ": 1.8, "hole_masses_by_direction_mₑ": {"along b": 0.89, "along a": 1.9, "normal to the ab plane": "over 50"}, "hole_mass_within_layers_mₑ": 1.2, "hole_density_of_states_mass_mₑ": 3.6, "effective_density_of_valence_states_at_300_K_per_cm3": 1.7e+20, "valence_top_at": "zone-boundary point k = (0.5, 0.5, 0)", "distance_to_the_next_valence_band_eV": 0.0}, "ground_state": {"method": "r²SCAN+rVV10", "program": "dft", "energy_above_hull_meV_per_atom": 133, "magnetic_order": "none"}, "notes_on_the_results": {"notes": ["Holes, whose edge lies at the zone-boundary point k = (0.5, 0.5, 0): 0.89 mₑ along b, 1.86 along a and 180 normal to the ab plane, with a harmonic mean of 1.80. Within the layers the mass runs from 0.89 mₑ along b to 1.86 along a, with a harmonic mean of 1.20. Their density-of-states mass, with all bands and valleys, is 3.56 mₑ. At the edge's own wavevector, the next band lies 0.02 eV lower. Among the states within 0.1 eV of the edge, that vertical distance falls to zero."]}, "run_times": {"this_property": ["r²SCAN+rVV10 single point with band energies, 7 runs (64 atoms, 18 k-points): from 12 s (bands at 5 k-points) to 73 s (bands at 320 k-points) on 16 vCPUs (AMD EPYC), summing to 4.5 min.", "BoltzTraP2, band interpolation and Boltzmann transport (64 atoms, 10 bands, 440 irreducible k-points): 10 s on 4 vCPUs (AMD EPYC).", "Together these used 73 vCPU-minutes."]}}